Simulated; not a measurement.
{"title": "Mg(C₅H₅)₂(g) → MgC₅H₅* + C₅H₅*, at two top atoms that face each other across a trough (bare In and bare P) on InP(110)", "sort": "dissociative adsorption", "process": "epitaxy on InP from the vapour, or its doping, pretreatment or contamination", "equation": "Mg(C₅H₅)₂(g) → MgC₅H₅* + C₅H₅*", "surface": "InP(110): unreconstructed, and the face of cleavage rather than the usual one of growth. It is clean. The site is two top atoms that face each other across a trough (In and P), which are bare. In the equation, * marks a group on the surface.", "molecules": ["magnesocene"], "series": [{"series": "dissociative adsorption, as the reaction changes (crystal: InP; face: (110); cover of the other sites: none; at two top atoms that face each other across a trough (bare In and bare P))", "what_changes": "the reaction", "here": "Mg(C₅H₅)₂(g) → MgC₅H₅* + C₅H₅*"}, {"series": "dissociative adsorption, as the crystal changes (reaction: Mg(C₅H₅)₂(g) → MgC₅H₅* + C₅H₅*; face: (110); cover of the other sites: none; site: two top atoms that face each other across a trough)", "what_changes": "the crystal", "here": "InP, at two top atoms that face each other across a trough (bare In and bare P)"}, {"series": "dissociative adsorption, as the site changes (reaction: Mg(C₅H₅)₂(g) → MgC₅H₅* + C₅H₅*; crystal: InP; face: (110); cover of the other sites: none)", "what_changes": "the site", "here": "at two top atoms that face each other across a trough (bare In and bare P)"}], "method": {"slab": "The slab has 5 atomic layers, and was built at the bulk's r²SCAN+rVV10 lattice constants. Its lowest layer is held, as is the underside's ending of H. The top's reconstruction and cover were chosen, and weren't tested against others. For this record DFT relaxed all but the 24 held atoms of the slab's 72 (In₃₀P₃₀H₁₂), in a periodic cell of 12.49 by 11.77 Å at 90° (1.47 nm²) that is 30 Å high.", "dft": "Plane-wave PAW DFT in our DFT code, with a cutoff of 510 eV (around which the plane waves fade out), a 2×2 mesh of k-points shifted from Γ by 0.5 and 0.5 of a step, Gaussian smearing of 0.02 eV and a dipole correction. Each gas is one molecule in a box, at the same cutoff. Structures were converged on r²SCAN+rVV10's own forces, to 0.03 eV/Å unless a doubt says otherwise, by our optimiser, in which a learned potential only chooses the next point. Each energy is then a single point with a search for lower electronic states, magnetic ones included. The values in HSE06-D3(BJ), rev-vdW-DF2, RPBE and ωB97M-V are such single points on r²SCAN+rVV10's structures, and not those methods' own minima or saddles. RPBE has no dispersion term, so can put a state that dispersion binds, as it does a large adsorbed molecule, far too high.", "search": "Paths were searched with the potential PET-MAD (PET-MAD-S 1.6, learned from r²SCAN without spin), with D3(BJ) added. From 2 choices of reacting atoms it relaxed 109 poses with the bonds half made, tried to climb from 16 of them to saddles, and drove the bonds from 26 other starts, and found 17 paths, repeats included. The choices were of these sorts: MgC₅H₅ goes to the In atom and C₅H₅ to the P atom; MgC₅H₅ goes to the P atom and C₅H₅ to the In atom. 3 of the lowest paths were then tried in DFT. The record gives one that runs downhill from the gas if there is one, and otherwise the lowest, preferring those without side reactions. Each saddle has a negative curvature in DFT, and was followed down on both sides. A lower path, or another reaction altogether, may exist. Any barrier between the gas and the path's start wasn't searched for in DFT.", "warnings": "The optimiser's points go through the program's interface for dynamics, which can warn of a trajectory's energy whenever the search jumps to an unrelated structure. A real change of electronic state at a given structure shows against its single point, and is then listed as a doubt."}, "known_errors": ["This sort of step missed our check against measurements. Against 3 measured activation energies of hydrides' and HCl's sticking on Si(001) and Ge(001), with zero-point terms added and the lowest of our mechanisms for each, r²SCAN+rVV10 was off by 0.33 eV on average (98% of their mean size), and too low in each. On the same structures the error was 0.26 eV (77%) in HSE06-D3(BJ), 0.21 eV (62%) in rev-vdW-DF2, 0.19 eV (57%) in RPBE. An apparent activation energy of sticking is only a rough measure of the saddle's energy from the gas.", "In 94 random steps of this kind, a second search with two to four times the tries found a path more than 0.1 eV lower, or one with no barrier, in 6, where barriers averaged 1.0 eV. Six slower ones hadn't ended, and neither search can find a mechanism that wasn't among its routes.", "On our structures, mostly of non-metals, VASP's single points repeated 133 of r²SCAN+rVV10's barriers to 0.008 eV on average (1% of their mean size), and 159 reaction energies to 0.012 eV (1%). A finer k-mesh moved such values by under 0.01 eV on average (under 1%), and by 0.17 eV at most.", "Energies are electronic ones, extrapolated to no smearing, with no zero-point, thermal or entropy terms and no spin–orbit coupling. They hold for this slab and coverage, and the slab's size wasn't varied for this case."], "doubts": ["Some of these results are doubtful; see the notes after them."], "reacting_bonds": {"site_and_mechanism": "MgC₅H₅ goes to the In atom and C₅H₅ to the P atom", "bonds_to_break": ["Mg73–C74", "Mg73–C75", "Mg73–C76", "Mg73–C77", "Mg73–C78"]}, "outcome": "4 saddles were found on the path.", "values": [{"quantity": "barrier", "definition": "The energy of saddle 4 less that of intermediate 2. It's the path's largest rise from a minimum to a later saddle. In RPBE, another of the path's saddles or minima gives a larger value, which is the one given.", "eV": null}, {"quantity": "saddle's energy from the gas", "definition": "The energy of saddle 4 less that of the reactants apart. It's negative where the saddle lies below the gas's level.", "eV": null}, {"quantity": "reverse barrier", "definition": "The energy of saddle 1 less that of intermediate 2. It's the largest such rise on the way back from the path's end. In RPBE, another of the path's saddles or minima gives a larger value, which is the one given.", "eV": null}, {"quantity": "largest rise", "definition": "Each method's own largest rise from one state to a later one, between the reactants and the products, among the states that it calculated. In r²SCAN+rVV10 it's from intermediate 2 to saddle 4.", "eV": null}, {"quantity": "adsorption energy", "definition": "The energy of intermediate 1 less that of the reactants apart. It's negative where the gas binds, before it reacts. In that state a ligand has slipped on its centre (Mg73–C85, Mg73–C86 and Mg73–C87 parted). Only places near the reacting sites were searched.", "eV": {"r²SCAN+rVV10": -1.1, "HSE06-D3(BJ)": -1.34, "rev-vdW-DF2": -0.95, "RPBE": 0.22, "ωB97M-V": -1.16}, "agreement": "The slab's 4 methods with dispersion agree on the sign, and span 0.39 eV, or 35% of r²SCAN+rVV10's value. RPBE, without dispersion, has the opposite sign to r²SCAN+rVV10."}, {"quantity": "reaction energy", "definition": "The energy of the path's end less that of the reactants apart. It's negative where the step releases energy. The product is the minimum in which this path ends, and may not be the lowest.", "eV": null}], "notes": ["Where two minima follow each other on the path, the saddle between them wasn't located. They can differ in conformation or in bonding.", "No rate is given, since the barrier or the vibrations that were calculated don't support one."], "states": {"about": "All of these are r²SCAN+rVV10's, unless a key names another method. An atom's number is its place in the cell, and a bonded neighbour is any atom within about 1.3 times the sum of the covalent radii, which at a saddle can be a mere contact. Energies count from the surface before the step, with any arriving gas far away. An imaginary wavenumber is from DFT's curvature along a direction that the optimiser's model gave, so its size is a lower limit. Stiff vibrations are the harmonic ones above 1300 cm⁻¹, of the atoms around the reacting bonds alone. A slab's gap and edges are those of the whole thin slab at its k-points, surface states and underside included, so they aren't the material's own. Those points omit Γ, so they can overstate even the slab's gap, and serve only to compare states. Where a molecule has no bound empty level, its LUMO is a state of its box. The dipole is the whole cell's, and is positive where its positive end is on top.", "in_order": [{"state": "the surface before the step", "is": "a minimum", "bonded_neighbours_Å": {"In8": "P5 2.51, P4 2.51, P20 2.52", "P10": "In1 2.51, In2 2.51, In22 2.57"}, "bader_charges_e": {"In8": 0.87, "P10": -0.82}, "gap_eV": {"r²SCAN+rVV10": 1.96, "HSE06-D3(BJ)": 2.37}, "band_edges_from_the_vacuum_eV": {"r²SCAN+rVV10": {"highest_filled": -5.62, "lowest_empty": -3.66}, "HSE06-D3(BJ)": {"highest_filled": -5.83, "lowest_empty": -3.45}}, "dipole_e_Å": -0.02}, {"state": "the arriving gas", "is": "a molecule of MgC₁₀H₁₀", "lengths_Å": {"Mg73–C74": 2.32, "Mg73–C75": 2.32, "Mg73–C76": 2.32, "Mg73–C77": 2.32, "Mg73–C78": 2.32}, "bonded_neighbours_Å": {"Mg73": "10 C at 2.32 to 2.32", "C74": "H79 1.08, C78 1.42, C75 1.42, Mg73 2.32", "C75": "H80 1.08, C76 1.42, C74 1.42, Mg73 2.32", "C76": "H81 1.08, C75 1.42, C77 1.42, Mg73 2.32", "C77": "H82 1.08, C78 1.42, C76 1.42, Mg73 2.32", "C78": "H83 1.08, C74 1.42, C77 1.42, Mg73 2.32"}, "bader_charges_e": {"Mg73": 1.71, "C74": -0.2, "C75": -0.2, "C76": -0.2, "C77": -0.2, "C78": -0.2}, "homo_lumo_gap_eV": {"r²SCAN+rVV10": 5.24, "HSE06-D3(BJ)": 5.37}}, {"state": "the path's start", "is": "a minimum", "energy_eV": -0.92, "lengths_Å": {"Mg73–In8": 5.57, "C74–P10": 7.3, "Mg73–C74": 2.3, "Mg73–C75": 2.3, "Mg73–C76": 2.3, "Mg73–C77": 2.31, "Mg73–C78": 2.3}, "bonded_neighbours_Å": {"In8": "P20 2.50, P4 2.51, P5 2.51", "P10": "In1 2.50, In2 2.52, In22 2.54", "Mg73": "10 C at 2.30 to 2.38", "C74": "H79 1.08, C75 1.42, C78 1.42, Mg73 2.30", "C75": "H80 1.08, C74 1.42, C76 1.42, Mg73 2.30", "C76": "H81 1.08, C75 1.42, C77 1.42, Mg73 2.30", "C77": "H82 1.08, C76 1.42, C78 1.42, Mg73 2.31", "C78": "H83 1.08, C74 1.42, C77 1.42, Mg73 2.30"}, "bader_charges_e": {"In8": 0.87, "P10": -0.82, "Mg73": 1.71, "C74": -0.2, "C75": -0.2, "C76": -0.2, "C77": -0.21, "C78": -0.21, "sum over the atoms from the gas": 0.07}, "gap_eV": {"r²SCAN+rVV10": 1.97, "HSE06-D3(BJ)": 2.39}, "dipole_e_Å": 0.52, "other_bonds_since_the_reactants": "In2–C84 formed"}, {"state": "saddle 1", "is": "a saddle", "energy_eV": -0.85, "lengths_Å": {"Mg73–In8": 4.32, "C74–P10": 6.0, "Mg73–C74": 2.34, "Mg73–C75": 2.33, "Mg73–C76": 2.33, "Mg73–C77": 2.32, "Mg73–C78": 2.32}, "angles_deg": {"C74–Mg73–In8": 82, "C75–Mg73–In8": 63, "C76–Mg73–In8": 87, "C77–Mg73–In8": 121, "C78–Mg73–In8": 117, "Mg73–C74–P10": 123}, "imaginary_wavenumber_per_cm": 35, "bonded_neighbours_Å": {"In8": "P20 2.49, P5 2.51, P4 2.51", "P10": "In1 2.50, In2 2.53, In22 2.53", "Mg73": "10 C at 2.30 to 2.55", "C74": "H79 1.08, C78 1.42, C75 1.42, Mg73 2.34", "C75": "H80 1.08, C74 1.42, C76 1.42, Mg73 2.33", "C76": "H81 1.08, C77 1.42, C75 1.42, Mg73 2.33", "C77": "H82 1.08, C76 1.42, C78 1.42, Mg73 2.32", "C78": "H83 1.08, C74 1.42, C77 1.42, Mg73 2.32"}, "bader_charges_e": {"In8": 0.87, "P10": -0.83, "Mg73": 1.72, "C74": -0.2, "C75": -0.2, "C76": -0.2, "C77": -0.19, "C78": -0.2, "sum over the atoms from the gas": 0.1}, "gap_eV": {"r²SCAN+rVV10": 1.96, "HSE06-D3(BJ)": 2.37}, "dipole_e_Å": 0.33, "other_bonds_since_the_reactants": "In2–C84 formed"}, {"state": "intermediate 1", "is": "a minimum", "energy_eV": -1.1, "lengths_Å": {"Mg73–In8": 3.92, "C74–P10": 5.71, "Mg73–C74": 2.35, "Mg73–C75": 2.37, "Mg73–C76": 2.33, "Mg73–C77": 2.29, "Mg73–C78": 2.3}, "bonded_neighbours_Å": {"In8": "P20 2.48, P5 2.50, P4 2.52", "P10": "In1 2.49, In22 2.51, In2 2.53", "Mg73": "C77 2.29, C88 2.30, C78 2.30, C76 2.33, C74 2.35, C75 2.37, C84 2.47, P4 2.57", "C74": "H79 1.08, C75 1.42, C78 1.42, Mg73 2.35", "C75": "H80 1.08, C74 1.42, C76 1.42, Mg73 2.37", "C76": "H81 1.08, C77 1.42, C75 1.42, Mg73 2.33", "C77": "H82 1.08, C76 1.42, C78 1.42, Mg73 2.29", "C78": "H83 1.08, C74 1.42, C77 1.42, Mg73 2.30"}, "bader_charges_e": {"In8": 0.89, "P10": -0.81, "Mg73": 1.68, "C74": -0.19, "C75": -0.19, "C76": -0.2, "C77": -0.19, "C78": -0.21, "sum over the atoms from the gas": 0.16}, "gap_eV": {"r²SCAN+rVV10": 1.98, "HSE06-D3(BJ)": 2.41}, "dipole_e_Å": 0.08, "other_bonds_since_the_reactants": "In2–C84 and P4–Mg73 formed, and Mg73–C85, Mg73–C86 and Mg73–C87 parted"}, {"state": "saddle 2", "is": "a saddle", "energy_eV": -0.96, "lengths_Å": {"Mg73–In8": 3.41, "C74–P10": 4.42, "Mg73–C74": 2.77, "Mg73–C75": 2.82, "Mg73–C76": 2.48, "Mg73–C77": 2.22, "Mg73–C78": 2.4}, "angles_deg": {"C74–Mg73–In8": 69, "C75–Mg73–In8": 52, "C76–Mg73–In8": 71, "C77–Mg73–In8": 103, "C78–Mg73–In8": 99, "Mg73–C74–P10": 134}, "imaginary_wavenumber_per_cm": 32, "bonded_neighbours_Å": {"In8": "P20 2.51, P5 2.52, P4 2.53", "P10": "In1 2.50, In22 2.53, In2 2.54", "Mg73": "C77 2.22, C88 2.27, C78 2.40, C84 2.45, C76 2.48, P4 2.50", "C74": "H79 1.08, C78 1.40, C75 1.42", "C75": "H80 1.09, C74 1.42, C76 1.42", "C76": "H81 1.08, C77 1.41, C75 1.42, Mg73 2.48", "C77": "H82 1.08, C76 1.41, C78 1.44, Mg73 2.22", "C78": "H83 1.08, C74 1.40, C77 1.44, Mg73 2.40"}, "bader_charges_e": {"In8": 0.93, "P10": -0.83, "Mg73": 1.68, "C74": -0.08, "C75": -0.2, "C76": -0.16, "C77": -0.27, "C78": -0.21, "sum over the atoms from the gas": 0.23}, "gap_eV": {"r²SCAN+rVV10": 2.03, "HSE06-D3(BJ)": 2.45}, "dipole_e_Å": 0.37, "other_bonds_since_the_reactants": "In2–C84 and P4–Mg73 formed, and Mg73–C85, Mg73–C86 and Mg73–C87 parted"}, {"state": "intermediate 2", "is": "a minimum", "energy_eV": -1.15, "lengths_Å": {"Mg73–In8": 3.44, "C74–P10": 3.7, "Mg73–C74": 3.51, "Mg73–C75": 3.38, "Mg73–C76": 2.63, "Mg73–C77": 2.26, "Mg73–C78": 2.91}, "bonded_neighbours_Å": {"In8": "C75 2.45, P20 2.53, P4 2.54, P5 2.55", "P10": "In1 2.50, In2 2.52, In22 2.53", "Mg73": "C77 2.26, C88 2.30, C84 2.33, C87 2.39, C85 2.43, C86 2.46, C76 2.63, P4 2.53", "C74": "H79 1.08, C78 1.38, C75 1.43", "C75": "H80 1.09, C74 1.43, C76 1.43, In8 2.45", "C76": "H81 1.08, C77 1.41, C75 1.43, Mg73 2.63", "C77": "H82 1.09, C76 1.41, C78 1.43, Mg73 2.26", "C78": "H83 1.08, C74 1.38, C77 1.43"}, "bader_charges_e": {"In8": 0.98, "P10": -0.83, "Mg73": 1.68, "C74": -0.06, "C75": -0.24, "C76": -0.15, "C77": -0.31, "C78": -0.09, "sum over the atoms from the gas": 0.21}, "gap_eV": {"r²SCAN+rVV10": 2.02, "HSE06-D3(BJ)": 2.45}, "dipole_e_Å": 0.46, "other_bonds_since_the_reactants": "P4–Mg73 and In8–C75 formed"}, {"state": "intermediate 3", "is": "a minimum", "energy_eV": -1.09, "lengths_Å": {"Mg73–In8": 3.53, "C74–P10": 3.44, "Mg73–C74": 3.84, "Mg73–C75": 3.52, "Mg73–C76": 2.61, "Mg73–C77": 2.37, "Mg73–C78": 3.26}, "other_bonds_since_the_reactants": "P4–Mg73 and In8–C75 formed"}, {"state": "saddle 3", "is": "a saddle", "energy_eV": -0.95, "lengths_Å": {"Mg73–In8": 3.24, "C74–P10": 3.43, "Mg73–C74": 4.36, "Mg73–C75": 3.72, "Mg73–C76": 2.75, "Mg73–C77": 2.94, "Mg73–C78": 3.96}, "angles_deg": {"C74–Mg73–In8": 47, "C75–Mg73–In8": 40, "C76–Mg73–In8": 59, "C77–Mg73–In8": 75, "C78–Mg73–In8": 65, "Mg73–C74–P10": 139}, "imaginary_wavenumber_per_cm": 37, "bonded_neighbours_Å": {"In8": "C75 2.43, P20 2.50, P4 2.55, P5 2.59", "P10": "In2 2.49, In1 2.50, In22 2.57", "Mg73": "C86 2.34, C85 2.35, C87 2.36, C84 2.38, C88 2.39, P4 2.59, P5 2.90", "C74": "H79 1.08, C78 1.40, C75 1.43", "C75": "H80 1.09, C74 1.43, C76 1.45, In8 2.43", "C76": "H81 1.09, C77 1.39, C75 1.45", "C77": "H82 1.08, C76 1.39, C78 1.42", "C78": "H83 1.08, C74 1.40, C77 1.42"}, "bader_charges_e": {"In8": 0.96, "P10": -0.85, "Mg73": 1.69, "C74": -0.1, "C75": -0.23, "C76": -0.18, "C77": -0.08, "C78": -0.12, "sum over the atoms from the gas": 0.32}, "gap_eV": {"r²SCAN+rVV10": 2.01, "HSE06-D3(BJ)": 2.43}, "dipole_e_Å": 0.18, "other_bonds_since_the_reactants": "P4–Mg73 and P5–Mg73 formed"}, {"state": "intermediate 4", "is": "a minimum", "energy_eV": -0.99, "lengths_Å": {"Mg73–In8": 3.3, "C74–P10": 3.4, "Mg73–C74": 5.03, "Mg73–C75": 4.3, "Mg73–C76": 3.41, "Mg73–C77": 3.7, "Mg73–C78": 4.72}, "other_bonds_since_the_reactants": "P4–Mg73, P5–Mg73, In7–C74, In7–C78 and In8–C75 formed"}, {"state": "saddle 4", "is": "a saddle", "energy_eV": 0.13, "lengths_Å": {"Mg73–In8": 3.31, "C74–P10": 2.17, "Mg73–C74": 5.46, "Mg73–C75": 4.67, "Mg73–C76": 4.58, "Mg73–C77": 5.12, "Mg73–C78": 5.57}, "angles_deg": {"C74–Mg73–In8": 27, "C75–Mg73–In8": 28, "C76–Mg73–In8": 46, "C77–Mg73–In8": 52, "C78–Mg73–In8": 42, "Mg73–C74–P10": 156}, "imaginary_wavenumber_per_cm": 89, "stiff_vibrations_per_cm": [1306, 1374, 1550, 3080, 3082, 3108, 3178, 3203], "bonded_neighbours_Å": {"In8": "C75 2.32, P20 2.55, P4 2.56, P5 2.59", "P10": "C74 2.17, In1 2.54, In2 2.56, In22 2.64", "Mg73": "C86 2.32, C85 2.35, C87 2.37, C84 2.41, C88 2.42, P4 2.60, P5 2.66", "C74": "H79 1.08, C75 1.50, C78 1.50, P10 2.17", "C75": "H80 1.09, C76 1.47, C74 1.50, In8 2.32", "C76": "H81 1.08, C77 1.35, C75 1.47", "C77": "H82 1.08, C76 1.35, C78 1.47", "C78": "H83 1.09, C77 1.47, C74 1.50, In7 2.34"}, "bader_charges_e": {"In8": 0.97, "P10": -0.63, "Mg73": 1.67, "C74": -0.09, "C75": -0.26, "C76": -0.05, "C77": -0.04, "C78": -0.25, "sum over the atoms from the gas": 0.25}, "gap_eV": {"r²SCAN+rVV10": 1.36, "HSE06-D3(BJ)": 1.73}, "dipole_e_Å": 0.25, "other_bonds_since_the_reactants": "P4–Mg73, P5–Mg73 and In7–C78 formed"}, {"state": "the path's end", "is": "a minimum", "energy_eV": 0.11, "lengths_Å": {"Mg73–In8": 3.34, "C74–P10": 1.99, "Mg73–C74": 5.58, "Mg73–C75": 4.77, "Mg73–C76": 4.68, "Mg73–C77": 5.2, "Mg73–C78": 5.66}, "stiff_vibrations_per_cm": [1327, 1367, 1574, 3013, 3058, 3061, 3167, 3193], "bonded_neighbours_Å": {"In8": "C75 2.29, P20 2.55, P4 2.58, P5 2.60", "P10": "C74 1.99, In1 2.55, In2 2.58, In22 2.64", "Mg73": "C86 2.33, C85 2.34, C87 2.40, C84 2.43, C88 2.46, P4 2.58, P5 2.67", "C74": "H79 1.09, C75 1.53, C78 1.53, P10 1.99", "C75": "H80 1.09, C76 1.47, C74 1.53, In8 2.29", "C76": "H81 1.08, C77 1.35, C75 1.47", "C77": "H82 1.08, C76 1.35, C78 1.47", "C78": "H83 1.09, C77 1.47, C74 1.53, In7 2.32"}, "bader_charges_e": {"In8": 0.97, "P10": -0.51, "Mg73": 1.66, "C74": -0.18, "C75": -0.26, "C76": -0.05, "C77": -0.05, "C78": -0.25, "sum over the atoms from the gas": 0.12}, "gap_eV": {"r²SCAN+rVV10": 1.36, "HSE06-D3(BJ)": 1.77}, "dipole_e_Å": 0.27, "other_bonds_since_the_reactants": "P4–Mg73, P5–Mg73, In7–C78 and In8–C75 formed"}]}, "structures": {"about": "Positions in Å of the reacting groups and the atoms that hold them, with the vacuum along +z. The slab is periodic in its plane, so two bonded atoms may be printed a cell apart. The minima and saddles are r²SCAN+rVV10's.", "the path's start": "In1 0.02 11.24 15.33; In2 4.12 11.35 15.54; P4 2.09 4.24 15.94; P5 6.24 4.17 15.96; In7 -0.01 5.44 15.29; In8 4.19 5.44 15.28; P10 2.07 9.95 15.98; P20 4.18 7.30 13.62; In22 2.10 8.76 13.73; Mg73 3.55 2.08 19.68; C74 3.04 4.22 20.38; C75 4.41 4.19 20.02; C76 5.08 3.29 20.89; C77 4.12 2.77 21.80; C78 2.86 3.34 21.49; H79 2.27 4.81 19.91; H80 4.87 4.74 19.21; H81 6.14 3.06 20.88; H82 4.33 2.08 22.61; H83 1.93 3.16 22.01; C84 3.78 1.37 17.46; C85 4.53 0.46 18.27; C86 3.63 -0.23 19.11; C87 2.32 0.26 18.85; C88 2.41 1.25 17.84; H89 4.19 2.15 16.83; H90 5.61 0.33 18.26; H91 3.88 -1.01 19.81; H92 1.41 -0.10 19.30; H93 1.60 1.83 17.43", "saddle 1": "In1 0.00 11.21 15.33; In2 4.12 11.39 15.56; P4 2.10 4.25 15.93; P5 6.25 4.16 15.95; In7 -0.02 5.44 15.30; In8 4.21 5.45 15.28; P10 2.06 9.96 15.98; P20 4.18 7.31 13.62; In22 2.09 8.77 13.74; Mg73 3.34 3.12 18.81; C74 2.51 5.17 19.56; C75 3.86 5.37 19.14; C76 4.70 4.60 19.99; C77 3.87 3.93 20.92; C78 2.52 4.28 20.66; H79 1.64 5.64 19.12; H80 4.19 6.04 18.36; H81 5.77 4.55 19.93; H82 4.21 3.26 21.70; H83 1.66 3.94 21.20; C84 3.92 1.51 17.24; C85 4.73 1.13 18.37; C86 3.89 0.69 19.39; C87 2.54 0.80 18.94; C88 2.55 1.31 17.63; H89 4.27 2.12 16.42; H90 5.81 1.21 18.40; H91 4.20 0.33 20.35; H92 1.67 0.51 19.49; H93 1.69 1.53 17.02", "saddle 2": "In1 0.00 11.21 15.35; In2 4.11 11.44 15.68; P4 2.05 4.32 15.66; P5 6.26 4.13 15.93; In7 -0.13 5.50 15.26; In8 4.24 5.57 15.46; P10 2.06 9.97 16.01; P20 4.19 7.32 13.67; In22 2.11 8.79 13.77; Mg73 2.87 3.67 17.93; C74 2.63 6.37 18.50; C75 4.00 6.24 18.15; C76 4.56 5.19 18.93; C77 3.54 4.69 19.78; C78 2.34 5.42 19.48; H79 1.95 7.10 18.08; H80 4.58 6.99 17.61; H81 5.59 4.87 18.93; H82 3.67 3.95 20.55; H83 1.39 5.30 19.99; C84 3.88 1.53 17.30; C85 4.64 1.18 18.46; C86 3.76 0.83 19.47; C87 2.44 0.99 19.01; C88 2.48 1.45 17.69; H89 4.28 2.13 16.48; H90 5.72 1.22 18.52; H91 4.04 0.49 20.46; H92 1.54 0.75 19.56; H93 1.63 1.54 17.02", "saddle 3": "In1 -0.02 11.35 15.26; In2 4.20 11.34 15.28; P4 2.20 3.92 15.72; P5 6.05 4.30 15.95; In7 0.14 5.37 15.65; In8 3.96 5.75 15.49; P10 2.09 10.16 15.88; P20 4.13 7.35 13.58; In22 2.04 8.80 13.71; Mg73 3.88 3.28 17.58; C74 1.80 7.11 17.42; C75 3.22 6.95 17.48; C76 3.46 5.87 18.42; C77 2.23 5.37 18.83; C78 1.20 6.14 18.22; H79 1.30 7.93 16.92; H80 3.91 7.77 17.31; H81 4.43 5.61 18.82; H82 2.07 4.57 19.54; H83 0.15 6.07 18.46; C84 5.05 1.33 18.26; C85 5.37 2.38 19.16; C86 4.19 2.74 19.84; C87 3.13 1.93 19.36; C88 3.66 1.05 18.39; H89 5.75 0.80 17.63; H90 6.35 2.81 19.29; H91 4.11 3.50 20.61; H92 2.10 1.96 19.69; H93 3.10 0.26 17.90", "saddle 4": "In1 -0.10 11.24 15.33; In2 4.22 11.26 15.42; P4 2.22 4.09 15.89; P5 6.10 4.31 15.88; In7 0.13 5.67 15.91; In8 4.04 5.87 15.65; P10 2.04 9.96 15.78; P20 4.11 7.33 13.56; In22 2.02 8.81 13.41; Mg73 4.19 2.89 17.08; C74 2.07 7.89 16.45; C75 3.32 7.48 17.16; C76 2.87 7.04 18.49; C77 1.52 7.00 18.55; C78 0.92 7.40 17.27; H79 2.02 7.58 15.41; H80 4.19 8.14 17.11; H81 3.54 6.80 19.30; H82 0.94 6.72 19.42; H83 0.01 7.99 17.29; C84 5.36 1.28 18.43; C85 5.22 2.48 19.14; C86 3.83 2.71 19.36; C87 3.11 1.64 18.78; C88 4.05 0.75 18.20; H89 6.29 0.81 18.14; H90 6.03 3.13 19.46; H91 3.40 3.55 19.89; H92 2.04 1.52 18.79; H93 3.82 -0.26 17.90", "the path's end": "In1 -0.13 11.19 15.34; In2 4.25 11.25 15.45; P4 2.21 4.20 15.90; P5 6.08 4.33 15.89; In7 0.09 5.77 15.94; In8 4.07 5.97 15.70; P10 2.05 9.92 15.72; P20 4.11 7.33 13.54; In22 2.02 8.78 13.34; Mg73 4.13 2.90 17.03; C74 2.07 8.04 16.38; C75 3.33 7.60 17.13; C76 2.85 7.17 18.45; C77 1.50 7.14 18.50; C78 0.89 7.54 17.22; H79 2.03 7.59 15.40; H80 4.17 8.31 17.13; H81 3.51 6.91 19.26; H82 0.92 6.84 19.36; H83 0.01 8.19 17.28; C84 5.31 1.32 18.44; C85 5.06 2.51 19.14; C86 3.65 2.65 19.29; C87 3.03 1.55 18.67; C88 4.06 0.72 18.14; H89 6.28 0.91 18.20; H90 5.80 3.21 19.50; H91 3.14 3.47 19.78; H92 1.97 1.35 18.63; H93 3.91 -0.33 17.88"}, "notes_on_the_results": {"doubts": ["Another proposed path, which might be lower, came to nothing in DFT. A fragment took another site first."]}, "run_times": ["relaxations with the learned potential PET-MAD and D3(BJ) (72 atoms): 19 s on 8 vCPUs (AMD EPYC).", "search for the step's paths with the learned potential PET-MAD and D3(BJ) (93 atoms): 3,001 s on 16 vCPUs (Intel Xeon).", "r²SCAN+rVV10 relaxation in our DFT code, with the learned potential PET-MAD choosing the steps, 4 runs (72 to 93 atoms): 39 to 306 s each on 16 vCPUs (AMD EPYC).", "r²SCAN+rVV10 single point in our DFT code, with a search for lower electronic states, 14 runs (72 to 93 atoms): 107 to 365 s each on 16 vCPUs (AMD EPYC, Intel Xeon).", "r²SCAN+rVV10 relaxation of a molecule in our DFT code, with the learned potential PET-MAD choosing the steps (21 atoms): 46 s on 8 vCPUs (AMD EPYC).", "r²SCAN+rVV10 single point of a molecule in our DFT code, with a search for lower electronic states (21 atoms): 45 s on 8 vCPUs (AMD EPYC).", "r²SCAN+rVV10 search for saddles and their ends in our DFT code, with the learned potential PET-MAD choosing the steps, 3 runs (93 atoms): 3,040 to 16,481 s each on 16 vCPUs (AMD EPYC, Intel Xeon).", "rev-vdW-DF2 single point of a molecule in our DFT code, with a search for lower electronic states (21 atoms): 21 s on 8 vCPUs (AMD EPYC).", "RPBE single point of a molecule in our DFT code, with a search for lower electronic states (21 atoms): 12 s on 8 vCPUs (AMD EPYC).", "HSE06-D3(BJ) single point of a molecule in our DFT code, with a search for lower electronic states (21 atoms): 11 s on one H200.", "ωB97M-V single point of a molecule in our DFT code, with a search for lower electronic states (21 atoms): 17 s on one H200.", "rev-vdW-DF2 single point in our DFT code, with a search for lower electronic states (72 atoms): 99 s on 16 vCPUs (AMD EPYC).", "RPBE single point in our DFT code, with a search for lower electronic states (72 atoms): 75 s on 16 vCPUs (AMD EPYC).", "HSE06-D3(BJ) single point in our DFT code, with a search for lower electronic states (72 atoms): 33 s on one H200.", "ωB97M-V single point in our DFT code, with a search for lower electronic states (72 atoms): 65 s on one H200.", "rev-vdW-DF2 single points on 8 structures in our DFT code, with a search for lower electronic states (93 atoms): 990 s on 16 vCPUs (AMD EPYC).", "RPBE single points on 8 structures in our DFT code, with a search for lower electronic states (93 atoms): 1,009 s on 16 vCPUs (AMD EPYC).", "HSE06-D3(BJ) single points on 8 structures in our DFT code, with a search for lower electronic states (93 atoms): 153 s on one H200.", "ωB97M-V single points on 8 structures in our DFT code, with a search for lower electronic states (93 atoms): 555 s on one H200.", "r²SCAN+rVV10 force constants by finite differences in our DFT code, 9 runs (72 to 93 atoms): 922 to 3,024 s each on 16 vCPUs (AMD EPYC, Intel Xeon).", "r²SCAN+rVV10 force constants by finite differences in our DFT code (21 atoms): 207 s on 8 vCPUs (AMD EPYC)."]}